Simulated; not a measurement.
{"material": "Pt(001) on Sr-ended SrHfO₃(101) (orthorhombic perovskite structure)", "family": "metal films on oxides and halides", "design": {"metal": "Pt(001)", "substrate": "SrHfO3(101):Sr"}, "interface": "Pt(001) on Sr-ended SrHfO₃(101) (orthorhombic perovskite structure)", "metal_structure": "fcc", "model": "A clean film on a clean face, at 0 K. It is strained to a common cell with at least six of its atoms to a layer, and never to a smaller one or a multiple of that, even where the two lattices match, so it usually meets the face at many different sites. The work of adhesion is the work to part them, or twice the metal's surface energy if that is less. The contact angle follows from it by the Young–Dupré equation.", "method": "r²SCAN+rVV10 with PAW at 450 eV, in the DFT code. The learned potential PET-MAD searched for the face's reconstruction and the film's placing, and DFT relaxed the lowest that it found, with the ceramic's lower half held and the film's outer layers rigid. There is no dipole correction. Each material's crystal and surface energy, and an insulator's band edges, were calculated once beforehand, and aren't among this design's timed runs.", "check_against_measurements": {"summary": "The work of adhesion was compared with published wetting, mostly read at second hand (Harding 1970, Ogino 1973, Li 1992, Gladkikh 2015, and others). Nearly all is of liquid drops, whose works were divided by 0.78, the median ratio of the liquids' measured tensions to the calculated surface energies. On 46 pairs, changes were 0.73 J/m² off, against 0.84 for predicting none, but changes of substrate alone were no better than predicting none, and Fe, Co and Ni on silica came out about 1 J/m² too low. So the least change is supported only for a change of metal. A single contact angle, fitted to all pairs, does better, at 0.60. Pairs that reacted in the laboratory were left out, though some are allowed here, such as Ti on MgO. The angle was not scored, and the height and the barrier are unchecked. Three pairs that were found later, on Y₂O₃ and BaTiO₃, were missed by 0.4 to 0.6 J/m², and leave those figures nearly as they are. Only 16 of the listed crystals were compared, so the rest are unchecked, as are films of Sb, Bi and compounds.", "properties": {"work of adhesion": {"bar": "missed, with an error in a change of 0.73 J/m² where at most 0.45 was allowed, and 73% of signs right where 80% were needed", "least_change_taken_as_resolved": "0.8 J/m²"}}, "failed": {"a work of adhesion's change between two substrates": "an error in a change of 0.68 J/m², against a bar of 0.45 and 0.60 for predicting no change"}}, "warnings": ["This face's ending names its highest atoms, or an ionic crystal's highest cation, which needn't make up its whole outer plane."], "work_of_adhesion_J_per_m2": 1.58, "work_to_part_J_per_m2": 1.58, "work_to_part_before_sides_relax_J_per_m2": 2.21, "work_to_part_by_PET_MAD_J_per_m2": 1.11, "contact_angle_degrees": 112, "metal_surface_energy_J_per_m2": 2.5, "ceramic_surface_energy_mean_of_both_faces_J_per_m2": 1.5, "first_layer_above_highest_ceramic_atom_angstrom": 2.41, "first_layer_to_nearest_ceramic_atom": {"Pt–O": {"least_angstrom": 2.1, "mean_angstrom": 2.96}, "Pt–Hf": {"least_angstrom": 4.06, "mean_angstrom": 4.78}, "Pt–Sr": {"least_angstrom": 2.86, "mean_angstrom": 3.09}}, "in_the_top_angstrom_of_a_cell_of_the_bare_face": "4 O and 4 Sr", "area_angstrom2": 66.4, "film_principal_strains": [-0.0206, -0.0226], "angle_as_laid_between_film_shortest_in_plane_bond_and_face_shortest_repeat_degrees": 0.0, "k_mesh": [3, 3, 1], "electron_barrier_with_HSE06_edges_eV": 2.95, "ceramic_HSE06_gap_on_its_mesh_eV": 5.88, "barrier_range_over_the_middle_atoms_eV": 0.31, "barrier_definition": "The bulk's HSE06 conduction edge, lined up on the electrostatic potential at the slab's middle atoms, less the slab's r²SCAN+rVV10 Fermi level. The range is the span of those atoms' line-ups. That span is between single sites of a thin, relaxed slab, and isn't the mean's error. In 173 test designs the innermost atoms alone moved the mean by at most about 0.25 eV.", "bulk_HSE06_and_r2SCAN_edges_seconds_on_16_CPUs": 79, "crystals": ["SrHfO₃ is indexed in Pnma, with a = 5.781 Å, b = 8.139 Å, c = 5.754 Å, as DFT relaxed it. It started from the Materials Project's entry mp-3378, which PET-MAD relaxed first."], "structure_relaxed_by_PET_MAD": {"cell_angstrom": [[0.0, 8.139, 0.0], [-8.156, 0.0, 0.0], [0.0, 0.0, 30.167]], "elements": ["O", "O", "O", "O", "Hf", "Hf", "Hf", "Hf", "O", "O", "O", "O", "Sr", "Sr", "O", "O", "O", "O", "Sr", "Sr", "O", "O", "O", "O", "Hf", "Hf", "Hf", "Hf", "O", "O", "O", "O", "Sr", "Sr", "O", "O", "O", "O", "Sr", "Sr", "O", "O", "O", "O", "Hf", "Hf", "Hf", "Hf", "O", "O", "O", "O", "Sr", "Sr", "O", "O", "O", "O", "Sr", "Sr", "Pt", "Pt", "Pt", "Pt", "Pt", "Pt", "Pt", "Pt", "Pt", "Pt", "Pt", "Pt", "Pt", "Pt", "Pt", "Pt", "Pt", "Pt", "Pt", "Pt", "Pt", "Pt", "Pt", "Pt", "Pt", "Pt", "Pt", "Pt", "Pt", "Pt", "Pt", "Pt", "Pt", "Pt", "Pt", "Pt"], "positions_angstrom": [[-6.122, 2.038, 5.5], [-4.033, 4.129, 5.71], [-4.033, 8.087, 5.711], [-1.865, 6.107, 5.634], [-6.05, 0.064, 5.914], [-2.015, 8.111, 5.94], [-2.015, 4.103, 5.939], [-6.05, 4.012, 5.914], [-2.011, 2.037, 6.118], [-8.111, 0.047, 6.132], [-8.111, 4.029, 6.132], [-6.13, 6.108, 6.062], [-4.105, 6.106, 7.646], [-8.143, 6.106, 7.68], [-5.843, 3.756, 7.849], [-5.844, 0.319, 7.849], [-2.254, 7.852, 7.866], [-2.255, 4.36, 7.866], [-8.049, 2.038, 7.774], [-3.907, 2.037, 7.86], [-1.764, 2.035, 9.518], [-8.105, 4.385, 9.659], [-8.106, 7.824, 9.66], [-5.722, 6.105, 9.631], [-1.977, 0.008, 9.923], [-6.075, 0.005, 9.916], [-6.074, 4.066, 9.916], [-1.978, 4.063, 9.923], [-6.416, 2.035, 10.115], [-4.029, 0.302, 10.154], [-4.029, 3.768, 10.154], [-2.215, 6.104, 10.237], [-0.019, 6.105, 11.832], [-4.136, 6.104, 11.832], [-1.718, 3.78, 11.948], [-1.716, 0.289, 11.949], [-6.311, 7.871, 11.944], [-6.31, 4.338, 11.944], [-3.911, 2.036, 12.018], [-8.016, 2.037, 12.065], [-5.786, 2.035, 13.744], [-4.011, 4.378, 13.716], [-4.011, 7.829, 13.712], [-1.629, 6.105, 13.798], [-6.056, 8.127, 14.008], [-6.057, 4.083, 14.009], [-1.965, 0.016, 14.021], [-1.964, 4.054, 14.023], [-2.357, 2.035, 14.154], [-8.088, 0.341, 14.222], [-8.088, 3.725, 14.215], [-6.344, 6.105, 14.243], [-4.044, 6.107, 15.71], [-0.072, 6.104, 15.956], [-5.835, 3.889, 16.045], [-5.822, 0.178, 16.042], [-2.174, 7.908, 16.042], [-2.167, 4.303, 16.044], [-7.844, 2.035, 16.078], [-4.003, 2.038, 16.044], [-5.39, 10.175, 18.866], [-2.681, 10.177, 18.838], [-8.129, 10.171, 18.944], [-5.504, 7.6, 18.016], [-2.572, 7.566, 18.074], [-8.108, 7.456, 18.798], [-5.502, 12.751, 18.012], [-2.575, 12.794, 18.075], [-8.107, 12.887, 18.798], [-6.715, 11.587, 20.734], [-4.043, 11.724, 20.638], [-1.377, 11.589, 20.732], [-6.715, 8.754, 20.733], [-4.045, 8.614, 20.635], [-1.38, 8.75, 20.73], [-6.603, 6.101, 20.629], [-4.112, 6.101, 19.697], [-1.554, 6.099, 20.583], [-5.412, 10.17, 22.704], [-2.693, 10.17, 22.704], [-8.131, 10.17, 22.704], [-5.412, 7.457, 22.704], [-2.693, 7.457, 22.704], [-8.131, 7.457, 22.704], [-5.412, 12.883, 22.704], [-2.693, 12.883, 22.704], [-8.131, 12.883, 22.704], [-6.772, 11.526, 24.667], [-4.053, 11.526, 24.667], [-1.334, 11.526, 24.667], [-6.772, 8.813, 24.667], [-4.053, 8.813, 24.667], [-1.334, 8.813, 24.667], [-6.772, 6.1, 24.667], [-4.053, 6.1, 24.667], [-1.334, 6.1, 24.667]]}, "structure_relaxed_by_DFT": {"cell_angstrom": [[0.0, 8.139, 0.0], [-8.156, 0.0, 0.0], [0.0, 0.0, 30.167]], "elements": ["O", "O", "O", "O", "Hf", "Hf", "Hf", "Hf", "O", "O", "O", "O", "Sr", "Sr", "O", "O", "O", "O", "Sr", "Sr", "O", "O", "O", "O", "Hf", "Hf", "Hf", "Hf", "O", "O", "O", "O", "Sr", "Sr", "O", "O", "O", "O", "Sr", "Sr", "O", "O", "O", "O", "Hf", "Hf", "Hf", "Hf", "O", "O", "O", "O", "Sr", "Sr", "O", "O", "O", "O", "Sr", "Sr", "Pt", "Pt", "Pt", "Pt", "Pt", "Pt", "Pt", "Pt", "Pt", "Pt", "Pt", "Pt", "Pt", "Pt", "Pt", "Pt", "Pt", "Pt", "Pt", "Pt", "Pt", "Pt", "Pt", "Pt", "Pt", "Pt", "Pt", "Pt", "Pt", "Pt", "Pt", "Pt", "Pt", "Pt", "Pt", "Pt"], "positions_angstrom": [[-6.122, 2.038, 5.5], [-4.033, 4.129, 5.71], [-4.033, 8.087, 5.711], [-1.865, 6.107, 5.634], [-6.05, 0.064, 5.914], [-2.015, 8.111, 5.94], [-2.015, 4.103, 5.939], [-6.05, 4.012, 5.914], [-2.011, 2.037, 6.118], [-8.111, 0.047, 6.132], [-8.111, 4.029, 6.132], [-6.13, 6.108, 6.062], [-4.105, 6.106, 7.646], [-8.143, 6.106, 7.68], [-5.843, 3.756, 7.849], [-5.844, 0.319, 7.849], [-2.254, 7.852, 7.866], [-2.255, 4.36, 7.866], [-8.049, 2.038, 7.774], [-3.907, 2.037, 7.86], [-1.764, 2.035, 9.518], [-8.105, 4.385, 9.659], [-8.106, 7.824, 9.66], [-5.722, 6.105, 9.631], [-1.977, 0.008, 9.923], [-6.075, 0.005, 9.916], [-6.074, 4.066, 9.916], [-1.978, 4.063, 9.923], [-6.416, 2.035, 10.115], [-4.029, 0.302, 10.154], [-4.029, 3.768, 10.154], [-2.215, 6.104, 10.237], [-0.031, 6.105, 11.798], [-4.14, 6.104, 11.809], [-1.717, 3.77, 11.949], [-1.717, 0.298, 11.949], [-6.318, 7.862, 11.944], [-6.318, 4.347, 11.944], [-3.913, 2.034, 12.005], [-8.017, 2.034, 12.048], [-5.811, 2.034, 13.744], [-4.015, 4.365, 13.694], [-4.015, 7.843, 13.694], [-1.649, 6.104, 13.77], [-6.055, 8.12, 13.984], [-6.055, 4.088, 13.984], [-1.967, 0.013, 13.996], [-1.967, 4.055, 13.995], [-2.337, 2.034, 14.153], [-8.09, 0.312, 14.221], [-8.09, 3.756, 14.22], [-6.323, 6.104, 14.262], [-4.041, 6.103, 15.666], [-0.1, 6.104, 15.913], [-5.812, 3.866, 16.03], [-5.811, 0.2, 16.031], [-2.204, 7.875, 16.022], [-2.204, 4.331, 16.022], [-7.792, 2.034, 16.024], [-3.988, 2.034, 16.0], [-5.394, 10.172, 18.801], [-2.7, 10.172, 18.776], [-8.14, 10.172, 18.865], [-5.464, 7.571, 17.969], [-2.584, 7.537, 18.058], [-8.094, 7.449, 18.735], [-5.465, 12.773, 17.967], [-2.584, 12.808, 18.057], [-8.094, 12.894, 18.735], [-6.727, 11.58, 20.659], [-4.052, 11.704, 20.582], [-1.384, 11.592, 20.651], [-6.726, 8.762, 20.658], [-4.052, 8.638, 20.581], [-1.384, 8.751, 20.651], [-6.646, 6.102, 20.596], [-4.147, 6.101, 19.762], [-1.553, 6.102, 20.508], [-5.422, 10.171, 22.6], [-2.703, 10.171, 22.6], [-8.141, 10.171, 22.6], [-5.422, 7.458, 22.6], [-2.703, 7.458, 22.6], [-8.141, 7.458, 22.6], [-5.422, 12.884, 22.6], [-2.703, 12.884, 22.6], [-8.141, 12.884, 22.6], [-6.781, 11.528, 24.563], [-4.062, 11.528, 24.563], [-1.344, 11.528, 24.563], [-6.781, 8.814, 24.563], [-4.062, 8.814, 24.563], [-1.344, 8.814, 24.563], [-6.781, 6.101, 24.563], [-4.062, 6.101, 24.563], [-1.344, 6.101, 24.563]]}, "run_times": ["search of a film's placings with PET-MAD (96 atoms): 82 s on 16 vCPUs (AMD EPYC).", "r²SCAN+rVV10 relaxation of a slab, 5 runs (36 to 96 atoms): 57 to 456 s each on 16 vCPUs (AMD EPYC, Intel Xeon).", "r²SCAN+rVV10 levels of a slab (96 atoms): 83 s on 16 vCPUs (Intel Xeon)."]}